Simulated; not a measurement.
{"formula": "Sr2VCl6", "space_group": "P2_1/c", "property": "band gap", "method": {"name": "HSE06, without phonons or spin–orbit coupling", "program": "dft", "known_error": "In our tests on 44 magnetic insulators of 3d metals, HSE06 missed the measured gap, mostly an edge of absorption, by 0.7 eV on average, and was usually too wide."}, "notes": ["The least direct gap is taken within one spin.", "Excitations within a partly filled d shell can absorb light far below this gap.", "Coordinates of k are in the reciprocal axes of the conventional cell.", "The remaining notes are on the crystal's structure and ground state.", "r²SCAN+U+rVV10 can choose the wrong magnetic order, or give one to a crystal that really has none."], "caution": "The crystal's structure or ground state is in some doubt; see the notes after the results.", "structure": {"cell": {"a": 6.415, "b": 7.493, "c": 11.127, "beta": 123.93}, "sites": [["Sr", "4e", 0.2844, 0.1082, 0.7454], ["V", "2a", 0, 0, 0], ["Cl", "4e", 0.144, 0.0273, 0.2558], ["Cl", "4e", 0.212, 0.7015, 0.0547], ["Cl", "4e", 0.378, 0.1675, 0.0543]], "relaxed_in": "r²SCAN+U+rVV10 (U = 1 eV on V)", "starting_structure": "a calculated one from the Alexandria database"}, "values": {"band_gap_eV": 4.41, "gap_type": "indirect", "valence_top_at": "Γ", "conduction_bottom_at": "zone-boundary point k = (0.5, 0.5, −0.5)", "least_direct_gap_eV": 4.45, "least_direct_gap_at": "zone-boundary point k = (0.5, 0.5, −0.5)", "sizes_of_the_largest_moments_within_atomic_spheres_μB": {"V": 2.46}}, "ground_state": {"method": "r²SCAN+U+rVV10", "program": "dft", "energy_above_hull_meV_per_atom": 0, "band_gap_eV": 3.32, "magnetic_order": "ferromagnetic", "kind_of_order_is_decided_in_this_method": false}, "notes_on_the_results": {"notes": ["Both edges belong to the majority spin.", "The remaining notes are on the crystal's structure and ground state.", "The magnetic order is undecided, since the lowest states are too close to rank with confidence.", "The gap depends on the order: in r²SCAN+U+rVV10 and on the same k-points, another state, with opposed spins and no net moment, has a gap that is 0.12 eV wider."]}, "run_times": {"this_property": ["HSE06 single point with band energies (18 atoms, 12 k-points, bands at 8 k-points, spin-polarised): 30 s on 16 vCPUs (AMD EPYC)."]}}